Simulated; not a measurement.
{"formula": "InAl2Sb3", "space_group": "Cc", "property": "relaxed structure and formation energy", "method": {"name": "r²SCAN+rVV10", "program": "dft", "known_error": "On compounds with a large volume per atom in our tests, it missed measured formation enthalpies by 0.06 eV per atom and volumes by 1.7% on average."}, "notes": ["A learned potential took the relaxation's first steps, and DFT finished it. No distortion of lower symmetry was looked for, except any that an order of spins or orbitals brings, so the crystal may be unstable against one.", "The values with spin–orbit coupling rest on a further run, with no atom moved. All the others leave it out.", "The hull is built from a list of measured and predicted phases of these elements, in the same method. Most of those were relaxed by a learned potential and then loosely by DFT, which in a few left the potential's cell as it was.", "A label such as Al1 counts that element's sites, in the structure's order.", "The formation energy is relative to fcc In, fcc Al and rhombohedral Sb.", "Our list of phases has no other structure of this formula, so none was compared.", "The gap in r²SCAN+rVV10 is typically 20 to 30% too narrow, by our tests.", "With spin–orbit coupling a gap in r²SCAN+rVV10 is usually too narrow, so it needn't be nearer the real one than the gap without."], "values": {"formation_energy_eV_per_atom": -0.225, "energy_above_hull_meV_per_atom": 2, "cohesive_energy_eV_per_atom": 3.31, "band_gap_eV": 1.33, "gap_is_direct": true, "least_direct_gap_eV": 1.33, "density_g_per_cm3": 4.8, "volume_Å3_per_atom": 30.82, "magnetic_order": "none", "formation_energy_with_spin_orbit_eV_per_atom": -0.224, "band_gap_with_spin_orbit_eV": 1.12, "least_direct_gap_with_spin_orbit_eV": 1.12, "dimensions_of_bonding": 3, "is_polar": true, "nearest_neighbours_Å": {"Al–Sb": 2.66, "In–Sb": 2.8}, "neighbours": {"In": "4 Sb (1 at 2.80, 1 at 2.81 and 2 at 2.82 Å) [tetrahedron]", "Al1": "4 Sb (1 at 2.66, 1 at 2.67 and 2 at 2.68 Å) [tetrahedron]", "Al2": "4 Sb (1 at 2.66 and 3 at 2.67 Å) [tetrahedron]", "Sb1": "3 Al at 2.67 Å and 1 In at 2.82 Å", "Sb2": "3 Al (1 at 2.67 and 2 at 2.68 Å) and 1 In at 2.82 Å", "Sb3": "2 Al at 2.66 Å and 2 In at 2.80 and 2.81 Å"}, "lowest_mixture_of_other_formulas": [{"formula": "InAlSb2", "space_group": "I-42d", "share_of_atoms": 0.667, "formation_energy_eV_per_atom": -0.221, "structure_is_from": "Alexandria"}, {"formula": "AlSb", "space_group": "F-43m", "share_of_atoms": 0.333, "formation_energy_eV_per_atom": -0.238, "structure_is_from": "the Materials Project"}], "energy_above_that_mixture_meV_per_atom": 2}, "structure": {"cell": {"a": 7.675, "b": 13.309, "c": 7.672, "beta": 109.29}, "sites": [["In", "4a", 0, 0.0854, 0], ["Al", "4a", 0.0004, 0.253, 0.5007], ["Al", "4a", 0.0006, 0.4171, 1.0001], ["Sb", "4a", 0.1111, 0.4177, 0.3687], ["Sb", "4a", 0.1312, 0.2583, 0.8703], ["Sb", "4a", 0.1344, 0.091, 0.3869]], "relaxed_in": "r²SCAN+rVV10", "before_relaxation": {"source": "a calculated one from the Alexandria database", "space_group": "Cc", "cell": {"a": 7.781, "b": 13.489, "c": 7.779, "beta": 109.41}, "sites": [["In", "4a", 0, 0.0857, 0], ["Al", "4a", 0.0006, 0.2531, 0.5002], ["Al", "4a", 0.0006, 0.4171, 0.9994], ["Sb", "4a", 0.1106, 0.4176, 0.3681], ["Sb", "4a", 0.1314, 0.2584, 0.8699], ["Sb", "4a", 0.1347, 0.0911, 0.3873]]}}, "notes_on_the_results": {"notes": ["The relaxed crystal is itself among the listed phases, one from Alexandria.", "No moments survive from a start with parallel spins.", "The band gap is direct, at Γ."]}, "run_times": {"relaxation_and_ground_state": ["The learned potential PET-MAD, first guess at the structure, which DFT may not use (12 atoms): 12 s on 4 vCPUs (AMD EPYC).", "r²SCAN+rVV10 single point, 2 runs (12 atoms, 3×3×3 k-mesh): 17 s and 70 s (spin-polarised) on 4 vCPUs (AMD EPYC).", "r²SCAN+rVV10 single point (12 atoms, 5×5×5 k-mesh): 12 s on 16 vCPUs (Intel Xeon).", "r²SCAN+rVV10 relaxation (12 atoms, 3×3×3 k-mesh, 5 steps): 24 s on 16 vCPUs (AMD EPYC).", "r²SCAN+rVV10 single point with band energies, 2 runs (12 atoms, 3×3×3 k-mesh): 10 s (bands at 26 k-points) and 14 s (bands at 72 k-points) on 16 vCPUs (AMD EPYC).", "r²SCAN+rVV10+SOC single point with band energies, 2 runs (12 atoms, 3×3×3 k-mesh): 36 s (bands at 10 k-points) and 6.8 min (with a search for the band edges) on 16 vCPUs (AMD EPYC).", "Together these used 2.4 vCPU-hours."]}}